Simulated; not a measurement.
{"formula": "WMoF6", "space_group": "R-3", "property": "Bader charges", "method": {"name": "r²SCAN+U (U = 3 eV on W and 2.7 eV on Mo), with Bader's analysis of the density", "program": "our DFT code", "known_error": "In our tests on over 100 crystals, our DFT code's and VASP's mean charges of an element differed by 0.01 e in the median, and by about 0.3 e at most, in perchlorates, where our DFT code's match a calculation with all the electrons."}, "notes": ["A Bader charge is not an oxidation state: in a salt it's usually smaller, and in an alloy it also counts how the atoms share the space.", "Our own script averages the atoms' charges, and gives any maximum of the density on a bond between two like atoms of a non-metal or metalloid to those atoms.", "The values leave out spin–orbit coupling.", "The remaining notes are on the crystal's structure and ground state.", "The gap in r²SCAN+U may be too narrow, but a U on Mo or W can also open a gap in a crystal that is really a metal.", "The magnetic orders were compared without spin–orbit coupling, which is strong on W, and can change which is lowest.", "r²SCAN+U can choose the wrong magnetic order, or give one to a crystal that really has none."], "structure": {"cell": {"a": 5.159, "c": 14.804}, "sites": [["W", "3a", 0, 0, 0], ["Mo", "3b", 0, 0, 0.5], ["F", "18f", -0.0006, 0.3571, 0.2493]], "relaxed_in": "r²SCAN+U (U = 3 eV on W and 2.7 eV on Mo)", "starting_structure": "a calculated one from the Alexandria database"}, "values": {"mean_charges_e": {"W": 2.27, "Mo": 2.22, "F": -0.75}, "mean_basin_volumes_Å3": {"W": 13.9, "Mo": 12.8, "F": 14.5}}, "ground_state": {"method": "r²SCAN+U", "program": "our DFT code", "energy_above_hull_meV_per_atom": 0, "magnetic_order": "ferrimagnetic"}, "run_times": {"this_property": ["Our DFT code, r²SCAN+U single point with Bader charges (8 atoms, 7×7×7 k-mesh, spin-polarised): 26 s on 4 vCPUs (AMD EPYC)."]}}